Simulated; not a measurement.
{"formula": "BaSrY4Cu2O10", "space_group": "Pmc2_1", "property": "magnetic ground state among collinear orders", "method": {"name": "r²SCAN+U (U = 3 eV on Cu)", "program": "dft", "known_error": "It can choose the wrong order, or give one to a crystal that really has none, and on three antiferromagnets of divalent Cu in our tests, r²SCAN with a U made the strongest coupling 1.3 to 1.9 times the measured one. Its competing phases and elements may have used any of our builds. Put on one zero, their energies agreed within 0.13 meV per atom in nine of ten, but about one magnetic run in fifty ended in another state."}, "notes": ["The moments are spins alone, and a site's is that within a sphere whose radius is about 0.4 of its atom's shortest bond.", "A label such as Cu1 counts that element's sites, in the structure's order.", "In our tests on ten oxides and oxychlorides of divalent Cu, the gap in r²SCAN with a U missed measured ones by 0.4 eV on average, and was from 1.0 too narrow to 0.4 too wide."], "caution": "Some of these results are doubtful; see the notes after them.", "values": {"magnetic_order": "antiferromagnetic", "kind_of_order_is_decided_in_this_method": true, "net_moment_μB_per_formula_unit": 0.0, "site_moments_μB": {"Cu1": [0.66, -0.66], "Cu2": [0.66, -0.66], "O3": [0.08, -0.08], "O4": [0.08, -0.08], "O5": [0.08, -0.08], "O6": [0.08, -0.08]}, "list_of_orders": [{"order": "the ground state's order (spins opposed in half of the Cu1–Cu2 pairs at 5.02 Å, half at 5.69 Å, none of the Cu2–Cu2 pairs at 6.06 Å, none of the Cu1–Cu1 pairs at 6.06 Å and all at 7.13 Å)", "energy_meV_per_magnetic_atom": -6.2}, {"order": "spins opposed in half of the Cu1–Cu2 pairs at 5.02 Å, half at 5.69 Å, none of the Cu2–Cu2 pairs at 6.06 Å, none of the Cu1–Cu1 pairs at 6.06 Å and none at 7.13 Å", "energy_meV_per_magnetic_atom": -6.2}, {"order": "spins opposed in none of the Cu1–Cu2 pairs at 5.02 Å, all at 5.69 Å, all of the Cu2–Cu2 pairs at 6.06 Å, all of the Cu1–Cu1 pairs at 6.06 Å and none at 7.13 Å", "energy_meV_per_magnetic_atom": -5.4}, {"order": "spins opposed in all of the Cu1–Cu2 pairs at 5.02 Å, none at 5.69 Å, all of the Cu2–Cu2 pairs at 6.06 Å, all of the Cu1–Cu1 pairs at 6.06 Å and none at 7.13 Å", "energy_meV_per_magnetic_atom": -4.4}, {"order": "parallel spins", "energy_meV_per_magnetic_atom": 0}]}, "structure": {"cell": {"a": 5.636, "b": 7.129, "c": 12.082}, "sites": [["Ba", "2a", 0, 0.182, 0], ["Sr", "2b", 0.5, 0.3305, 0.1851], ["Y", "2a", 0, 0.3551, 0.668], ["Y", "2a", 0, 0.3644, 0.3815], ["Y", "2b", 0.5, 0.1336, 0.8059], ["Y", "2b", 0.5, 0.1455, 0.5207], ["Cu", "2a", 0, 0.0356, 0.2538], ["Cu", "2b", 0.5, 0.4664, 0.9327], ["O", "2a", 0, 0.3282, 0.1929], ["O", "2b", 0.5, 0.1735, 0.9986], ["O", "4c", 0.2427, 0.0866, 0.6618], ["O", "4c", 0.2474, 0.1062, 0.366], ["O", "4c", 0.2578, 0.3998, 0.8187], ["O", "4c", 0.258, 0.4172, 0.5276]], "relaxed_in": "r²SCAN+U (U = 3 eV on Cu)", "starting_structure": "a calculated one from the Materials Project"}, "ground_state": {"method": "r²SCAN+U", "program": "dft", "energy_above_hull_meV_per_atom": 18}, "notes_on_the_results": {"notes": ["By their coarse meshes of k-points, the list's energies can be several meV off.", "Spins are opposed in half of the Cu1–Cu2 pairs at 5.02 Å and in half at 5.04 Å. The spins form alternating (110) layers, 4.4 Å apart.", "This is the lowest state found from 21 collinear starts. The list's distances and energies, per Cu, are from rougher runs with fewer k-points, on the structure relaxed from parallel spins. With the full k-points, and relaxed only where that promised a gain, this state lies 6.3 meV per Cu below parallel spins. Relaxing this order promised next to no gain, so its structure is the one to which the parallel start relaxed. The list leaves out further states, from −4.0 up.", "The electrons with a U may settle in several states, and this is the lowest that a search found in this cell."]}}